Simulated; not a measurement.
{"formula": "RhPtZnIn", "space_group": "F-43m", "property": "orbital make-up of the electronic states", "method": {"name": "r²SCAN, with Löwdin's projections of the states", "program": "our DFT code", "known_error": "In our tests on 61 crystals, our DFT code and VASP agreed within 0.05 eV on a centre and 1 point on a share nine times in ten, but another choice of orbitals often changes a share by 10 to 60% of itself, and typically moves a centre by 0.1 eV, or by 0.3 for an early metal's d and 0.7 for a metal's p."}, "notes": ["Our DFT code projects the states on free atoms' orbitals, made orthogonal by Löwdin's method, and our own script averages over energy, so counts and shares are approximate.", "A shell's centre is the mean energy of the middle 80% of its filled states, over all its element's atoms, and its marks are the means around their 10% and 90% points. Its count includes its share of the bonds, so a formally empty shell has one too.", "In our tests against measurement (in arXiv:1505.05245 and arXiv:2007.11150), r²SCAN put the d states of Zn and Cd 1.6 to 3.2 eV too high.", "Energies are from the Fermi level, and states are counted down to −12 eV, or −17 for Zn 3d, In 5s and In 5p. A shell may have gaps between its marks, so its centre is a mean and needn't be a level. Weight in a distant band can pull a mark far out, and the centre too.", "Densities of states are of both spins, and are converged to about 5%, except beside narrow peaks and in dips. Those at the Fermi level are averaged over about 0.1 eV, so beside a steep edge they take in its tail.", "The rest of the states lies in shells that aren't named, such as most elements' outer s, or in no orbital, as between the atoms. Most metals' empty p shells aren't projected on, so their neighbours' counts and shares take in part of that weight.", "These states are calculated without spin–orbit coupling, which would split In 5p and Pt 5d."], "caution": "The crystal's structure or ground state is in some doubt; see the notes after the results.", "structure": {"cell": {"a": 6.271}, "sites": [["Rh", "4a", 0, 0, 0], ["Pt", "4b", 0.5, 0.5, 0.5], ["Zn", "4c", 0.25, 0.25, 0.25], ["In", "4d", 0.75, 0.75, 0.75]], "relaxed_in": "r²SCAN", "starting_structure": "a calculated one from the Alexandria database"}, "values": {"filled_shells": {"Rh 4d": {"electrons_per_atom": 8.6, "centre_eV": -2.47, "lower_mark_eV": -4.9, "upper_mark_eV": -1.3}, "Pt 5d": {"electrons_per_atom": 9.2, "centre_eV": -3.81, "lower_mark_eV": -5.8, "upper_mark_eV": -2.0}, "Zn 3d": {"electrons_per_atom": 10.0, "centre_eV": -7.63, "lower_mark_eV": -7.8, "upper_mark_eV": -6.9}, "In 5s": {"electrons_per_atom": 1.2, "centre_eV": -7.19, "lower_mark_eV": -9.4, "upper_mark_eV": -3.0}, "In 5p": {"electrons_per_atom": 2.4, "centre_eV": -4.47, "lower_mark_eV": -7.8, "upper_mark_eV": -1.3}}, "states_at_the_fermi_level_per_eV_per_atom": 0.57, "mean_states_per_eV_per_atom_in_ranges_from_the_fermi_level": {"−1.5 to 0 eV": 0.33, "−0.3 to 0 eV": 0.36, "0 to 0.3 eV": 0.57, "0 to 1.5 eV": 0.38}, "shares_at_the_fermi_level_percent": {"Rh 4d": 46, "Pt 5d": 19, "In 5p": 19, "In 5s": 2, "the rest": 15}, "states_at_the_fermi_level_per_eV_per_atom_of_its_element": {"Rh 4d": 1.04, "Pt 5d": 0.43, "Zn 3d": 0.007, "In 5s": 0.038, "In 5p": 0.42}}, "ground_state": {"method": "r²SCAN", "program": "our DFT code", "energy_above_hull_meV_per_atom": 66, "magnetic_order": "ferromagnetic", "kind_of_order_is_decided_in_this_method": false}, "notes_on_the_results": {"notes": ["Within 1.5 eV of the Fermi level the density of states, per eV and atom and averaged over about 0.1 eV, is highest (0.65) at the lower end of that range. Within 1.5 eV of the Fermi level it is lowest (0.15) at −0.45 eV.", "The remaining notes are on the crystal's structure and ground state.", "The magnetic order is undecided, since the lowest states are too close to rank with confidence. DFT often gives a metal weak moments that the real one lacks, so this one's may not be real."]}, "run_times": {"this_property": ["Our DFT code, r²SCAN single point with density of states, 2 runs (4 atoms, 18×18×18 k-mesh for the density of states, spin-polarised): 67 s (10×10×10 k-mesh) and 2.9 min (15×15×15 k-mesh) on 4 vCPUs (Intel Xeon)."]}}